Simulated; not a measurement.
{"formula": "La2Ir7", "space_group": "P6_3/mmc", "property": "electric field gradients and quadrupole couplings", "method": {"name": "r²SCAN", "program": "dft", "known_error": "These runs use's own PAW data, which differ from the ground state's."}, "notes": ["The gradients are for atoms at rest. Vzz is the tensor's principal value of largest size. A coupling is the size of eQVzz/h, for the isotope's tabulated quadrupole moment Q (Stone, IAEA, INDC(NDS)-0833, 2021). A site's number counts its element's sites in the structure's order.", "Spin–orbit coupling is left out, which can move the gradients at and beside Ir. In our tests it moved some heavy elements' by next to nothing, and Bi's in Bi₂Se₃ by over half."], "caution": "Some of these results are doubtful; see the notes after them.", "structure": {"cell": {"a": 5.37, "c": 26.354}, "sites": [["La", "4f", "1/3", "2/3", 0.0288], ["La", "4f", "1/3", "2/3", 0.1744], ["Ir", "2a", 0, 0, 0], ["Ir", "4e", 0, 0, 0.1684], ["Ir", "4f", "1/3", "2/3", 0.6665], ["Ir", "6h", 0.8321, 0.6642, 0.25], ["Ir", "12k", 0.165, 0.33, 0.5873]], "relaxed_in": "r²SCAN", "starting_structure": "a calculated one from the Materials Project"}, "values": {"sites": {"La1": {"Vzz_1e21_V_per_m2": 1.64, "asymmetry": 0.0, "isotope": "139La", "quadrupole_coupling_size_MHz": 8.15, "highest_NQR_line_MHz": 1.75}, "La2": {"Vzz_1e21_V_per_m2": 14.5, "asymmetry": 0.0, "isotope": "139La", "quadrupole_coupling_size_MHz": 72.0, "highest_NQR_line_MHz": 15.4}, "Ir1": {"Vzz_1e21_V_per_m2": -20.2, "asymmetry": 0.0, "Vzz_axis": "along c", "isotope": "191Ir", "quadrupole_coupling_size_MHz": 399, "highest_NQR_line_MHz": 200}, "Ir2": {"Vzz_1e21_V_per_m2": -15.9, "asymmetry": 0.0, "Vzz_axis": "along c", "isotope": "191Ir", "quadrupole_coupling_size_MHz": 314, "highest_NQR_line_MHz": 157}, "Ir3": {"Vzz_1e21_V_per_m2": -21.0, "asymmetry": 0.0, "Vzz_axis": "along c", "isotope": "191Ir", "quadrupole_coupling_size_MHz": 415, "highest_NQR_line_MHz": 208}, "Ir4": {"Vzz_1e21_V_per_m2": -15.6, "asymmetry": 0.91, "Vzz_axis": "at right angles to c", "isotope": "191Ir", "quadrupole_coupling_size_MHz": 307, "highest_NQR_line_MHz": 173}, "Ir5": {"Vzz_1e21_V_per_m2": -17.9, "asymmetry": 0.4, "Vzz_axis": "at 36° to its shortest bond (to Ir)", "isotope": "191Ir", "quadrupole_coupling_size_MHz": 354, "highest_NQR_line_MHz": 181}}}, "ground_state": {"method": "r²SCAN", "program": "dft", "energy_above_hull_meV_per_atom": 19, "magnetic_order": "none"}, "notes_on_the_results": {"notes": ["By Löwdin's projections in the DFT code, Ir1's d orbitals hold 7.96 electrons, and dxy + dx²−y² − (dxz + dyz)/2 − dz² is +0.26, with z along the axis of Vzz; Ir3's d orbitals hold 7.95 electrons, and dxy + dx²−y² − (dxz + dyz)/2 − dz² is +0.32, with z along the axis of Vzz; Ir5's d orbitals hold 7.91 electrons, and dxy + dx²−y² − (dxz + dyz)/2 − dz² is +0.23, with z along the axis of Vzz. These counts move charge from anions to cations, so they compare only between sites with like neighbours, and to about 0.03 electron. A positive imbalance makes Vzz more positive, but uneven p orbitals, which aren't counted, often outweigh it.", "The gradient at Ir1, Ir2, Ir3, Ir4 and Ir5 is less sure than the known error says.", "At La1 and La2, a coarser mesh of k-points may change the gradient by up to a quarter, or by 0.04 × 10²¹ V/m² where it is small.", "Where the asymmetry is near 1, Vzz's sign and axis say little."]}, "run_times": {"this_property": ["r²SCAN single point with electric field gradients (36 atoms, 200 k-points): 4.8 min on 4 vCPUs (Intel Xeon).", "r²SCAN single point with electric field gradients on a coarser k-mesh as a check (36 atoms, 128 k-points): 3.9 min on 4 vCPUs (Intel Xeon).", "r²SCAN single point (36 atoms, 162 k-points): 50 s on 16 vCPUs (AMD EPYC).", "Together these used 48 vCPU-minutes."]}}